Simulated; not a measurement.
{"material": "amorphous Nb₃₉Ti₃₄Hf₂₇ oxide", "family": "optical oxide films and glasses", "design": {"base": "Ti", "second": "Nb", "second_percent": 39, "third": "Hf", "third_percent": 27, "fourth": null, "fourth_percent": 0}, "nominal_atomic_percent": {"Hf": 8.45, "Nb": 12.21, "O": 68.7, "Ti": 10.64}, "method": "The learned potential PET-MAD-S 1.6 cooled 6 melts of about 98 atoms (starting temperature 3700 to 4400 K) at 81 to 97 K/ps, with its pressure corrected to DFT's, to 45% of their starting temperature, and then to 300 K in a few ps. r²SCAN+rVV10 then relaxed each glass's atoms and volume at 0 K. Springs kept the hot anions from pairing. So fast a quench leaves more disorder than a real glass has, and the composition may really crystallise or unmix. VASP then calculated the cells in r²SCAN+rVV10 at one k-point, without spin. A cell counts as relaxed if no force is over 0.15 eV/Å. A learned potential proposes how the ions follow a strain or a field, and directions in which it slides are pinned. That can leave one cell's modulus a fifth too high. The moduli are Voigt's averages, an upper bound. Neighbours are counted within 1.32 times the cation's usual distance to its three nearest anions, and their means are over the cations. The mean bond length averages each kind of bond's median. The formation energy is from the elements' crystals and molecules, whose runs had their own cutoff and k-meshes, with no correction. The electrons' responses are plain r²SCAN's. The spectrum is of independent electrons on a finer mesh, with the empty bands raised by HSE06's shift. Tauc's line is fitted where α is 30,000 to 200,000 per cm, and no gap is given where it ends well below the cells' lowest transitions. The index is at 633 nm, from ε∞ in a finite field, with that spectrum's dispersion.", "check_against_measurements": {"summary": "Against measurements on dense films and bulk glasses of oxides and oxynitrides, this method's mean error, and its root-mean-square error in a change, were: density 1% low and 5% (45 cases); Young's modulus 18% low and 21% (29 cases); index 1% high and 3% (34 cases); dielectric constant κ 3% low and 37% (76 cases); Tauc gap 13% low and 23% (31 cases, and 1 with no value). Over amorphous materials of all sorts, they were 1% high and 2% for 50 bond lengths, and 1% high and 13% for 53 coordination numbers. No formation energy or thermal conductivity was compared.", "properties": {"density": {"bar": "met", "least_change_taken_as_resolved": "12%"}, "Young's modulus": {"bar": "missed, with an error in a change of 21% (23% among films), against a bar of 11% and 64% for predicting no change", "least_change_taken_as_resolved": "26%"}, "refractive index": {"bar": "missed, with an error in a change of 4.1% among films, against a bar of 3.5% and 19% for predicting no change", "least_change_taken_as_resolved": "7%"}, "dielectric constant κ": {"bar": "missed, with an error in a change of 37% (45% among films), against a bar of 15% and 90% for predicting no change", "least_change_taken_as_resolved": "57%"}, "Tauc gap": {"bar": "missed, with an error in a change of 23%, against a bar of 9% and 39% for predicting no change", "least_change_taken_as_resolved": "26%"}, "mean bond length": {"bar": "missed, with an error in a change of 2.7% among films, against a bar of 2% and 22% for predicting no change", "least_change_taken_as_resolved": "4%"}, "mean coordination number": {"bar": "missed, with an error in a change of 13% (15% among films), against a bar of 10% and 69% for predicting no change", "least_change_taken_as_resolved": "17%"}}}, "density_g_per_cm3": {"mean": 5.479, "standard_error": 0.055, "cells": 6}, "youngs_modulus_gpa": {"mean": 100.955, "standard_error": 6.087, "cells": 6}, "refractive_index": {"mean": 2.225, "standard_error": 0.026, "cells": 4}, "static_dielectric_constant": {"mean": 24.434, "standard_error": 1.078, "cells": 4}, "tauc_gap_ev": {"mean": 4.119, "standard_error": 0.093, "cells": 4}, "mean_coordination": {"mean": 5.768, "standard_error": 0.053, "cells": 6}, "mean_bond_length_angstrom": {"mean": 1.998, "standard_error": 0.004, "cells": 6}, "formation_energy_ev_per_atom": {"mean": -3.212, "standard_error": 0.002, "cells": 6}, "reuss_lower_bound_on_youngs_modulus_gpa": 87.342, "neighbours": {"Hf": {"O": {"number": 6.34, "median_distance_angstrom": 2.101}}, "Nb": {"O": {"number": 5.694, "median_distance_angstrom": 1.973}}, "O": {"Hf": {"number": 0.781, "median_distance_angstrom": 2.101}, "Nb": {"number": 1.01, "median_distance_angstrom": 1.973}, "Ti": {"number": 0.837, "median_distance_angstrom": 1.931}}, "Ti": {"O": {"number": 5.397, "median_distance_angstrom": 1.931}}}, "spectrum": {"note": "Near and below the gap it includes the defect states that so fast a quench leaves.", "photon_energy_ev": [3.1, 3.6, 4.1, 4.6, 5.1, 5.6, 6.1, 6.6, 7.1], "epsilon_2": [0.0, 0.0, 0.034, 0.705, 2.571, 4.479, 5.603, 5.622, 5.361]}, "notes_on_the_results": {"remarks": ["HSE06's highest filled and lowest empty levels at Γ, which may be a defect's, lie 4.29, 4.22, 3.97, 4.30 eV apart in the cells. It puts the six levels on each side of the gap 1.13 eV further apart, on average, than r²SCAN does.", "Tauc's line is fitted to the cells' mean r²SCAN spectrum of independent electrons, raised by that much, where α is 30,000 to 200,000 cm⁻¹. α first reaches 10,000 cm⁻¹ at 4.30 eV and 100,000 cm⁻¹ at 4.80 eV.", "The cells' own indices are 2.252, 2.174, 2.284, 2.187, and those cells' mean density is 5.534 g/cm³."]}, "run_times": ["melt and quench on the learned potential PET-MAD-S 1.6 (with VASP's single points, to correct its pressure), 6 runs (96 to 99 atoms): 4,082 to 7,681 s each on 4 vCPUs (AMD EPYC, Intel Xeon).", "r²SCAN+rVV10 relaxation in VASP, 6 runs (96 to 99 atoms): 640 to 5,056 s each on 16 vCPUs (AMD EPYC, Intel Xeon).", "r²SCAN response to a field in VASP, 4 runs (99 atoms): 1,629 to 3,220 s each on 16 vCPUs (AMD EPYC, Intel Xeon).", "r²SCAN+rVV10 force constants in VASP, 4 runs (99 atoms): 786 to 1,015 s each on 16 vCPUs (AMD EPYC).", "r²SCAN+rVV10 elastic constants in VASP, 6 runs (96 to 99 atoms): 1,270 to 1,962 s each on 16 vCPUs (AMD EPYC, Intel Xeon).", "HSE06 levels in VASP, 4 runs (99 atoms): 250 to 388 s each on 16 vCPUs (AMD EPYC, Intel Xeon).", "r²SCAN optical spectrum in VASP, 4 runs (99 atoms): 820 to 1,498 s each on 16 vCPUs (AMD EPYC, Intel Xeon).", "r²SCAN response to a field in VASP (again, by damped steps, as the Born charges had missed their sum rule) (99 atoms): 5,190 s on 16 vCPUs (AMD EPYC)."]}